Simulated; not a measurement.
{"formula": "C15H10N2O", "space_group": "P-1", "property": "Bader charges", "method": {"name": "r²SCAN+rVV10, with Bader's analysis of the density", "program": "our DFT code", "known_error": "In our tests on over 100 crystals, our DFT code's and VASP's mean charges of an element differed by 0.01 e in the median, and by about 0.3 e at most, in perchlorates, where our DFT code's match a calculation with all the electrons."}, "notes": ["Sites are numbered by element in the order of the structure's list, and are given only where an element's atoms differ by 0.05 e or more.", "A Bader charge is not an oxidation state: in a salt it's usually smaller, and in an alloy it also counts how the atoms share the space.", "Our own script averages the atoms' charges, and gives any maximum of the density on a bond between two like atoms of a non-metal or metalloid to those atoms.", "The remaining notes are on the crystal's structure and ground state.", "In a crystal of molecules, the gap in r²SCAN+rVV10 was typically 35 to 45% narrower than by G₀W₀ in our tests."], "structure": {"cell": {"a": 6.609, "b": 8.778, "c": 9.586, "alpha": 91.95, "beta": 92.56, "gamma": 93.07}, "sites": [["C", "2i", -0.0189, 0.0837, 0.1681], ["C", "2i", 0.0164, 0.201, 0.0772], ["C", "2i", 0.1418, 0.0021, 0.2188], ["C", "2i", 0.2124, 0.2374, 0.0361], ["C", "2i", 0.2375, 0.2691, 0.5533], ["C", "2i", 0.2452, 0.3555, 0.9295], ["C", "2i", 0.2447, 0.3555, 0.6795], ["C", "2i", 0.2404, 0.3405, 0.4278], ["C", "2i", 0.2564, 0.5151, 0.6783], ["C", "2i", 0.2511, 0.5001, 0.4239], ["C", "2i", 0.2594, 0.5867, 0.5506], ["C", "2i", 0.2571, 0.5699, 0.2929], ["C", "2i", 0.2732, 0.7487, 0.5484], ["C", "2i", 0.3379, 0.0379, 0.1786], ["C", "2i", 0.3732, 0.1554, 0.0872], ["H", "2i", 0.1083, 0.7383, 0.9676], ["H", "2i", 0.1714, 0.9467, 0.8019], ["H", "2i", 0.1244, 0.4358, 0.9291], ["H", "2i", 0.1143, 0.9101, 0.289], ["H", "2i", 0.2323, 0.1455, 0.5561], ["H", "2i", 0.2356, 0.2734, 0.3308], ["H", "2i", 0.2642, 0.5848, 0.7738], ["H", "2i", 0.3929, 0.4175, 0.945], ["H", "2i", 0.4625, -0.0264, 0.2182], ["H", "2i", 0.525, 0.1818, 0.0525], ["O", "2i", 0.2399, 0.2747, 0.795], ["N", "2i", 0.2635, 0.6214, 0.1834], ["N", "2i", 0.2845, 0.8804, 0.5459]], "relaxed_in": "r²SCAN+rVV10", "starting_structure": "a measured one from the Crystallography Open Database"}, "values": {"mean_charges_e": {"C": 0.19, "H": 0.08, "O": -1.13, "N": -1.26}, "charges_of_unlike_sites_e": {"C1": -0.03, "C2": -0.05, "C3": -0.03, "C4": -0.01, "C5": 0.0, "C6": 0.44, "C7": 0.59, "C8": 0.0, "C9": 0.01, "C10": 0.11, "C11": 0.11, "C12": 0.92, "C13": 0.93, "C14": -0.04, "C15": -0.06, "H1": 0.06, "H2": 0.06, "H3": 0.05, "H4": 0.07, "H5": 0.15, "H6": 0.12, "H7": 0.09, "H8": 0.05, "H9": 0.07, "H10": 0.05}, "mean_basin_volumes_Å3": {"C": 10.1, "H": 6.5, "O": 14.1, "N": 22.6}}, "ground_state": {"method": "r²SCAN+rVV10", "program": "our DFT code", "energy_above_hull_meV_per_atom": 273, "magnetic_order": "none"}, "notes_on_the_results": {"notes": ["The remaining notes are on the crystal's structure and ground state.", "Its volume ends 8% smaller than in the measured structure from which it began. The calculation leaves out thermal and zero-point expansion."]}, "run_times": {"this_property": ["Our DFT code, r²SCAN+rVV10 single point with Bader charges (56 atoms, 72 k-points): 36 s on 16 vCPUs (AMD EPYC)."]}}